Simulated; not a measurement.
{"formula": "Ag3AsO4", "space_group": "R3c", "property": "spin–orbit splittings at the band edges", "method": {"name": "r²SCAN with spin–orbit coupling", "program": "dft", "known_error": "In our tests on 11 semiconductors with no atom heavier than tellurium, r²SCAN's split-off energies were typically 5% under the measured ones (in Carrier and Wei, arXiv:cond-mat/0403409), while its gaps are usually too narrow, and its spin splittings have had only one test against measurement (Sakano et al., arXiv:1205.3005)."}, "notes": ["The bands, and so the gap, were made self-consistent with spin–orbit coupling, with no atom moved.", "Coordinates of k are in the reciprocal axes of the conventional cell.", "The remaining notes are on the crystal's structure and ground state.", "r²SCAN puts Cu's and Ag's filled d levels too high, so such a compound's gap is typically 0.8 to 1.5 eV too narrow, and can close."], "caution": "Some of these results are doubtful; see the notes after them.", "structure": {"cell": {"a": 8.695, "c": 10.609}, "sites": [["Ag", "18b", 0.0305, 0.2667, 0], ["As", "6a", 0, 0, 0.237], ["O", "6a", 0, 0, 0.396], ["O", "18b", 0.2123, 0.0951, 0.1814]], "relaxed_in": "r²SCAN", "starting_structure": "a calculated one from the Alexandria database"}, "values": {"r²SCAN_gap_without_the_coupling_eV": 0.39, "r²SCAN_gap_with_the_coupling_eV": 0.37, "valence_top_at": "near k = (0.46, 0.49, 0.01)", "conduction_bottom_at": "Γ", "valence_spin_splitting_meV": 6, "valence_spin_splitting_coefficient_α_eV_Å": 0.08, "conduction_spin_splitting_meV": 0, "conduction_spin_splitting_coefficient_α_eV_Å": "under 0.05"}, "measured": ["Measured on Ag3AsO4 (P-43n): band gap 1.55 eV (powder, diffuse reflectance)."], "ground_state": {"method": "r²SCAN", "program": "dft", "energy_above_hull_meV_per_atom": 7, "magnetic_order": "none"}, "notes_on_the_results": {"notes": ["r²SCAN's gap with the coupling, 0.37 eV, is well under HSE06's with spin–orbit coupling, 1.40, which can make the spin splittings many times too large.", "Without the coupling, neither edge is a threefold level that lies clear of the other bands, so no split-off energy is given.", "Spins at the valence edge: the band's two branches lie 6.2 meV apart. The edge lies 0.043 Å⁻¹ from the zone-boundary point k = (0.5, 0.5, 0), where time reversal makes them meet, and under 1 meV higher than the band there. Near that point they part by 2αk, with a linear coefficient α of 0.08 eV Å along [1 1 0] and next to nothing across it. The spins keep mostly to one axis, roughly along [3 −2 −3]. Their component along it makes up 98% of their squared length, with each direction of k weighted by its splitting squared. By the same measure, Rashba's pattern makes up 40%. The points that are equivalent to it, or nearly, have other axes, and over them all the share is 42%.", "Spins at the conduction edge: the band's two branches lie within 1 meV of each other. Near Γ they have no splitting that is linear in k, or one with a coefficient under 0.05 eV Å.", "The remaining notes are on the crystal's structure and ground state.", "The crystal lies 7 meV per atom above another structure of this formula, one built by analogy with a form of Ag₃VO₄, in space group C2/c."]}, "run_times": {"this_property": ["r²SCAN+SOC single point with band energies (16 atoms, 54 k-points, with a search for the band edges over many further k-points): 24 s on 16 vCPUs (AMD EPYC)."]}}